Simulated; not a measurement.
{"formula": "Pr2(HPO3)3·H2O", "space_group": "P2_1/c", "property": "point defect", "of": {"defect": "La on Pr's site", "site": ["Pr", "4e", 0.317, 0.0791, 0.2676]}, "method": {"name": "r²SCAN supercell at one k-point, searched from several starting structures in PBEsol, corrected for its size, and set against HSE06's band edges", "program": "VASP 6.6.1, with our DFT code for the band edges and the permittivity, and pydefect 0.10.1 for the correction", "known_error": "This sort of defect wasn't checked systematically, but donors' levels deeper than 0.1 eV were 0.4 eV from measured ones on average, and anion vacancies' 0.6 eV; formation energies were 0.5 eV off for Schottky and Frenkel pairs, nearly all in halides, and a like calculation of neutral oxygen vacancies was 0.8 eV off."}, "notes": ["Aligned by the mean electrostatic potential, HSE06's valence-band top lies 0.79 eV below r²SCAN's, and its conduction-band bottom 0.37 eV above r²SCAN's, whose gap is 6.26 eV with the supercell's settings. The 4f electrons of Pr are held in the core, so any band edge, level or trapping that they would bring is left out. Unless it is said below, a deep level stays put while those edges move, so its depth changes by that edge's shift.", "Where La has a partly filled d or f shell, its levels are less sure, since r²SCAN misplaces such a shell.", "An electron that might trap itself beside it wasn't sought. This La has its usual valence at a charge of 0, so at −2 the last electrons may be trapped on the host's atoms beside it. Only the nearest neighbours are listed, so longer bonds may be left out. HSE06 often makes so wide a gap too narrow, by a few tenths of an eV or, in the widest, by over 2 eV, so levels may lie further from one edge or both than is given, and one just inside the true gap may be missed. The edges' error also passes into the formation energies of charged states, and of those with a shallow or localised carrier.", "The remaining notes are on the crystal's structure and ground state.", "Pr is calculated as trivalent, with its 4f electrons held in the core, so their moment and levels are left out. Its PAW file is pslibrary's, regenerated with an added f projector that was set by agreement with VASP.", "The gap in r²SCAN is usually too narrow, but the 4f levels that are left out, above all Pr's and Tb's, can really lie inside a wide gap, and make the real one narrower still."], "caution": "Some of these results are doubtful; see the notes after them.", "values": {"host_band_gap_eV": 7.43, "stable_charges": [0], "further_charges_may_be_stable": true, "transition_levels": [], "formation_energy_with_fermi_level_at_valence_band_top_eV": {"0": 0.02}, "formation_energy_with_fermi_level_in_mid_gap_eV": 0.02, "growth_for_these_energies": {"chemical_potentials_from_elements_at_0_K_eV": {"La": -6.88, "Pr": -6.57}, "in_equilibrium_with": ["the phases into which the crystal would decompose, in its place", "solid PH₃ from our own calculations", "solid (H₃PO₄)₂·H₂O from the Materials Project", "solid PrPO₄ from the Materials Project", "solid LaPO₄ from the Materials Project"]}}, "structure": {"cell": {"a": 9.634, "b": 8.048, "c": 13.611, "beta": 113.51}, "sites": [["Pr", "4e", 0.0903, 0.2129, 0.4619], ["Pr", "4e", 0.317, 0.0791, 0.2676], ["H", "4e", 0.1439, 0.7453, 0.3339], ["H", "4e", 0.2784, 0.0713, 0.8298], ["H", "4e", 0.3053, 0.7294, 0.5213], ["H", "4e", 0.3603, 0.0307, 0.7515], ["H", "4e", 0.5026, 0.6077, 0.4794], ["P", "4e", 0.0446, 0.6159, 0.3289], ["P", "4e", 0.2678, 0.6953, 0.1001], ["P", "4e", 0.4447, 0.2489, 0.0542], ["O", "4e", 0.0571, 0.1682, 0.1142], ["O", "4e", 0.0609, 0.0885, 0.2895], ["O", "4e", 0.1398, 0.0362, 0.8797], ["O", "4e", 0.1444, 0.5641, 0.0446], ["O", "4e", 0.1924, 0.6718, 0.6435], ["O", "4e", 0.3362, 0.1894, 0.1052], ["O", "4e", 0.3447, 0.1165, 0.7973], ["O", "4e", 0.3431, 0.1557, 0.4529], ["O", "4e", 0.4115, 0.6185, 0.181], ["O", "4e", 0.4179, 0.6597, 0.8707]], "relaxed_in": "r²SCAN", "starting_structure": "a measured one from the Crystallography Open Database"}, "ground_state": {"method": "r²SCAN", "program": "our DFT code", "energy_above_hull_meV_per_atom": 29, "magnetic_order_without_4f_moments": "none"}, "notes_on_the_results": {"notes": ["Charges from +2 to −2 were calculated, in a supercell of 160 atoms whose images lie 12.6 Å apart. There, at one mean-value k-point, away from Γ, VASP relaxed 17 defect structures with PBEsol, and then, with r²SCAN, the best at each charge that the defect held. A relaxation stops, often at its first step in the second functional, once it is predicted to gain under 4 meV more in the first or 8 meV in the second, and that gain is counted. One that runs out of steps may have up to 50 meV left. The size correction (after Kumagai and Oba) uses a static permittivity of 6.5 to 7.5 by axis. Of two sites it is on the one that is lowest at a charge of 0, by 0.02 eV in PBEsol. Its other charges were started only there, and on another site its levels may differ.", "At a charge of 0, it has 8 O at 2.36 to 2.68 Å, where Pr had 8 O at 2.35 to 2.64 Å. At a charge of −2, it has 8 O at 2.20 to 2.69 Å, where Pr had 8 O at 2.35 to 2.64 Å, and 2 O atoms have moved 1.0 Å off their sites. At a charge of +1 the defect has the localised hole. It is shared by two O, which close from 2.57 to 2.37 Å and hold 61% and 28% of its orbital.", "By these energies the crystal can't form from H₂ and O₂ at 1000 K and 1 bar (−0.71 eV for H and −1.10 eV for O), so, of the growths that its competing phases allow, the one that needs the least of those gases is taken, whether or not it is the best. These energies put the crystal 29 meV per atom above its competing phases of other formulas, which is within the functional's error, so it is taken as level with them, which narrows the chemical potentials' range or fixes them.", "The following capture's numbers are only for information, and aren't settled, since the energy of one of its two charges isn't. At a charge of −2 the defect can capture a hole from the valence-band top, which frees 6.21 eV. The atoms then move, by 10.2 amu^½ Å in mass-weighted distance, and give 3.09 eV to phonons, so the emission peaks at 3.12 eV. Of that relaxation, 0.35 eV is the correction for the cell's size, mostly for the ions' polarisation beyond it. The motion and its forces are only those within the cell. By the forces that set off that motion, the phonons' mean energy is 55 meV, and so the Huang–Rhys factor is 56. That makes the band 0.97 eV wide at half its height in the cold, and 1.10 eV at 300 K. The two states' parabolas cross 0.78 eV up, which is the classical barrier to capture without light. Any error in HSE06's gap passes into these energies. This capture is at the level (−1/−2), 6.21 eV above the valence-band top and 1.22 eV below the conduction-band bottom. That isn't among the levels above, since the state at a charge of −1 misses being stable by 0.42 eV where it comes nearest. In that state, with one unpaired electron and 51% of the atoms' spin on one Pr, it has 8 O at 2.36 to 2.70 Å, where Pr had 8 O at 2.35 to 2.64 Å.", "At a charge of −2, but for the move of the conduction-band bottom to HSE06's, electrons are bound hardly more deeply than in the perfect crystal, if at all, and may lie on the host. So that charge isn't counted. A hole traps itself beside it by 0.97 eV, and in the perfect crystal by 0.99 eV, so the defect hardly binds it, and the energy and levels at a charge of +1 aren't counted. Whether a charge more negative than 0 is stable isn't known, since that turns on an energy that this method can't give.", "These numbers aren't settled, and are only for information. With the Fermi level at the valence-band top, the formation energy came out at 0.42 eV at a charge of +2, −0.96 eV at +1, 7.06 eV at −1 and 13.27 eV at −2. A localised carrier's energy is from an orbital of the distorted cell without it, and moves with its band edge from r²SCAN to HSE06. Counted from the valence-band top, the runs put the level (+1/0) at 0.97 eV and the level (0/−2) at 6.62 eV."]}, "run_times": {"this_property": ["Our DFT code, r²SCAN single point (80 atoms, 12 k-points): 16 s on 16 vCPUs (Intel Xeon).", "Our DFT code, HSE06 single point with band energies (80 atoms, 9 k-points, bands at 2 k-points): 4.7 min on 32 vCPUs (Intel Xeon).", "Our DFT code, r²SCAN single point with band energies (80 atoms, 24 k-points, bands at 4 k-points): 43 s on 16 vCPUs (Intel Xeon).", "Our DFT code, r²SCAN DFPT Γ-point phonons, permittivity and Born charges with their ground state (80 atoms, 12 k-points): 75 min on 16 vCPUs (AMD EPYC).", "pydefect, finite-size charge corrections, 25 runs: 2 to 8 s each on 4 vCPUs (AMD EPYC), summing to 73 s.", "Its runs, timed or not, include those on the perfect crystal, and any on an element, but not those behind its hull of competing phases."]}}